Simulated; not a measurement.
{"subject": "Diffusion of Se along the coincidence interface of Cu(111) with Ti-terminated TiN(111)", "series": ["Solutes and the host's own atoms diffusing along the coincidence interface of Cu(111) with Ti-terminated TiN(111), in which the moving element changes", "Diffusion of Se along interfaces of Cu (fcc), in which the liner or cap changes"], "method": "Plane-wave PAW r²SCAN, at a cutoff of 510 eV, with no spin–orbit coupling, zero-point energy, tunnelling or entropy. The periodic cell has 147 sites and one defect, 8.8 Å from its images. Its size is fixed, as are the atoms at its second interface, 14.7 Å away through the Cu and 9.6 Å on the other side. The perfect crystal's cell has 108 sites, and meshes that are about as dense. A learned potential proposed the defect's forms and the hops between them, some of several atoms at once, from 4.5 Å into the Cu, where heights are negative, to 1.0 Å beyond the interface. The guest wasn't tried on the sites of the TiN or inside that, where it may lie lower. An optimiser of ours then relaxed on r²SCAN's forces the forms that might be lowest, and the forms and saddles of the lowest routes, aiming at 0.03 eV/Å, on 6 k-points and with a Gaussian smearing of 0.25 eV. Those runs had no spin. It passed by those of the host's hops that the potential, corrected by the case's DFT results, put about 0.3 eV or more under their route's top. Hops in which atoms pass from site to site in a ring round the cell were left out. Each relaxed hop was traced from end to end, in steps that move no atom by more than about 1 Å, so a short one may have no points but its ends and its top. No frequencies were calculated. Each energy is a single point on 35 k-points, with a search for lower electronic states, extrapolated from a smearing of 0.15 eV. There the program solves a few k-points and interpolates to the rest, and the search's trials take a coarser mesh. The other methods are such single points on r²SCAN's deciding structures, on 35 k-points, scaled to their own volume of Cu: PBEsol (480 eV, lengths × 0.9964) and RPBE (480 eV, lengths × 1.0269). Lengths, charges and moments are r²SCAN's. A route is a chain of hops that carries Se on without end, at least partly along the named direction, and its migration barrier is its highest point over that defect's lowest form. A guest and its vacancy or extra atom travel together, within about half the cell's width, so routes on which they part are left out. Each activation energy counts from the lowest state in its own cell, so where the interface binds the mover it can have a higher one than the crystal and still carry more. An activation energy adds the cost of forming that defect from the lowest state of Se in the same cell, with the host's atoms taken from or given to the perfect crystal.", "known_errors": "In random cases without a gap, a second search, twice as hard and on another potential, changed the easiest direction's value by 0.03 eV on average (2% of the mean value), and by over 0.1 eV in 4 of 32, and the other direction's by 0.02 eV on average (1% of the mean value), and by over 0.1 eV in 3 of 32. In tests, mostly of metals' grain boundaries, a new search in a cell of about twice the area changed the easiest direction's value by 0.15 eV on average (8% of the mean value), and by over 0.1 eV in 7 of 12, and the other direction's by 0.13 eV on average (6% of the mean value), and by over 0.1 eV in 3 of 11. One ordered boundary or interface at 0 K isn't a real one, which is more disordered and has many routes.", "lab_check": "This sort missed its lab check, of activation energies along wires' interfaces. Differences between liners or caps were off by 0.39 eV, or 128% of their measured size. Real liners and caps are often amorphous, and ours are crystals.", "clean_interface": {"method": "r²SCAN", "surface_cells_of_wire_and_partner": [4, 3], "angle_between_their_shortest_lattice_vectors_deg": 30.0, "wire_strain_percent": 0, "partner_principal_strains_percent": [-2.4, -2.4], "wire_thickness_A": 14.7, "partner_thickness_A": 9.6, "wire_atoms_in_a_full_layer": 12, "wire_atoms_added_at_the_interface": 0, "wires_outer_layers": [{"atoms": 12, "spacing_from_the_partners_first_layer_A": 2.27}], "pairs_across_the_interface": {"Cu-N": {"shortest_A": 3.52}, "Cu-Ti": {"shortest_A": 2.5, "within_3.5_A": {"pairs_per_nm2": 54.2, "mean_A": 2.87}}}, "work_of_separation_J_m2": 3.65, "work_of_parting_one_layer_within_the_wire_J_m2": 3.0, "found_by": "learned potentials' searches over translations and the number of the wire's atoms, with the lowest forms relaxed in r²SCAN. The orientation and termination were chosen, and the interface was kept sharp."}, "in_the_perfect_crystal": [{"defect": "Se on a site", "searched": {"PET-MAD": {"starts": 5, "forms": 1}, "r²SCAN": {"forms": 1}}, "forms": [{"form": "A", "Se": {"neighbours_A": {"Cu": [2.59, 2.59, 2.59, 2.59, 2.59, 2.6, 2.6, 2.6, 2.6, 2.6, 2.6, 2.6]}, "next_atom_beyond_those_A": 3.6, "Voronoi_volume_A3": 12.3, "from_the_nearest_Cu_site_A": 0.0, "Bader_charge_e": -0.54}, "over_the_lowest_form_eV": {"r²SCAN": 0.0}}], "lowest_form_over_the_lowest_state_of_Se_here_eV": {"r²SCAN": 0.0, "PBEsol": 0.0, "RPBE": 0.0}}, {"defect": "Se in place of Cu, with one Cu vacancy", "searched": {"PET-MAD": {"starts": 20, "forms": 5, "paths": 9}, "r²SCAN": {"forms": 1, "paths": 2, "further_tops_looked_at": 1}}, "forms": [{"form": "A", "Se": {"neighbours_A": {"Cu": [2.5, 2.5, 2.51, 2.51, 2.58, 2.6, 2.68, 2.68, 2.69, 2.69, 2.73]}, "next_atom_beyond_those_A": 3.45, "Voronoi_volume_A3": 13.5, "from_the_nearest_Cu_site_A": 0.19, "Bader_charge_e": -0.53}, "emptiest_Cu_site_before_it_was_emptied": {"neighbours_A": {"Cu": [2.53, 2.53, 2.53, 2.53, 2.53, 2.53, 2.53, 2.53, 2.53, 2.53, 2.53, 2.53]}, "next_atom_beyond_those_A": 3.58, "Voronoi_volume_A3": 11.4}, "nearest_atom_to_that_site_now_A": 2.33, "Se_to_that_A": 2.33, "over_the_lowest_form_eV": {"r²SCAN": 0.0}}], "lowest_form_over_the_lowest_state_of_Se_here_eV": {"r²SCAN": 0.7, "PBEsol": 0.83, "RPBE": 0.63}, "main_hops": [{"hop": 1, "between_forms": ["A", "A"], "atoms_that_move_A": [["Se", 2.14]], "Se_at_the_top": {"neighbours_A": {"Cu": [2.36, 2.36, 2.36, 2.36, 2.79, 2.79, 2.8, 2.81]}, "next_atom_beyond_those_A": 3.35, "Voronoi_volume_A3": 15.1, "Bader_charge_e": -0.49}, "top_over_its_two_ends_eV": {"r²SCAN": [0.35, 0.35]}, "top_over_the_lowest_form_eV": {"r²SCAN": 0.35}}, {"hop": 2, "between_forms": ["A", "A"], "atoms_that_move_A": [["Cu", 2.59]], "Cu_at_the_top": {"neighbours_A": {"Cu": [2.29, 2.36, 2.37, 2.65, 2.65, 2.87, 2.88], "Se": [2.34]}, "next_atom_beyond_those_A": 3.24, "Voronoi_volume_A3": 14.6, "Bader_charge_e": 0.15}, "top_over_its_two_ends_eV": {"r²SCAN": [0.88, 0.88]}, "top_over_the_lowest_form_eV": {"r²SCAN": 0.88}}], "lowest_route_in_any_direction": {"hops_in_a_repeat": 4, "repeat_A": 2.53, "highest_hop": 2, "migration_barrier_eV": {"r²SCAN": 0.88, "PBEsol": 0.91, "RPBE": 0.76}}}, {"defect": "Se as an interstitial, or on a site beside an interstitial Cu atom", "not_calculated": "The learned potential put this defect's forms, and any routes that it found, over 1 eV above another's."}], "at_the_interface": [{"defect": "Se on a site", "searched": {"PET-MAD": {"starts": 20, "forms": 4}, "r²SCAN": {"forms": 2}}, "forms": [{"form": "A", "Se": {"height_A": -0.9, "neighbours_A": {"Cu": [2.32, 2.51, 2.58, 2.62, 2.76, 2.78, 2.82], "Ti": [2.44, 2.79, 2.81]}, "next_atom_beyond_those_A": 2.98, "Voronoi_volume_A3": 13.5, "from_the_nearest_Cu_site_A": 0.4}, "over_the_lowest_form_eV": {"r²SCAN": 0.0}}, {"form": "B", "Se": {"height_A": -0.86, "neighbours_A": {"Cu": [2.46, 2.46, 2.47, 2.73, 2.73, 2.73, 2.87, 2.87, 2.87], "Ti": [2.61, 2.62, 2.62]}, "next_atom_beyond_those_A": 3.58, "Voronoi_volume_A3": 13.1, "from_the_nearest_Cu_site_A": 0.21, "Bader_charge_e": -0.96}, "over_the_lowest_form_eV": {"r²SCAN": 0.0}}], "lowest_form_over_the_lowest_state_of_Se_here_eV": {"r²SCAN": 0.0, "PBEsol": 0.0, "RPBE": 0.0}}, {"defect": "Se in place of Cu, with one Cu vacancy", "searched": {"PET-MAD": {"starts": 96, "forms": 64, "paths": 105}, "r²SCAN": {"forms": 12, "paths": 12, "further_tops_looked_at": 5}}, "forms": [{"form": "A", "Se": {"height_A": -0.95, "neighbours_A": {"Cu": [2.53, 2.53, 2.53, 2.63, 2.63, 2.64], "Ti": [2.63, 2.63, 2.63]}, "next_atom_beyond_those_A": 3.62, "Voronoi_volume_A3": 14.3, "from_the_nearest_Cu_site_A": 0.11, "Bader_charge_e": -0.98}, "emptiest_Cu_site_before_it_was_emptied": {"height_A": -1.06, "neighbours_A": {"Cu": [2.4, 2.4, 2.4, 2.6, 2.6, 2.6, 2.66, 2.66, 2.66], "Ti": [2.75, 2.75, 2.75]}, "next_atom_beyond_those_A": 3.63, "Voronoi_volume_A3": 12.3}, "nearest_atom_to_that_site_now_A": 1.45, "Se_to_that_A": 5.05, "host_atoms_well_off_their_sites": 3, "over_the_lowest_form_eV": {"r²SCAN": 0.0}}, {"form": "B", "Se": {"height_A": -0.81, "neighbours_A": {"Cu": [2.38, 2.46, 2.48], "Ti": [2.48, 2.54, 2.72]}, "next_atom_beyond_those_A": 3.03, "Voronoi_volume_A3": 15.8, "from_the_nearest_Cu_site_A": 1.39, "Bader_charge_e": -0.94}, "emptiest_Cu_site_before_it_was_emptied": {"height_A": -1.16, "neighbours_A": {"Cu": [2.4, 2.49, 2.53, 2.53, 2.54, 2.54, 2.54, 2.59, 2.66], "Ti": [2.5]}, "next_atom_beyond_those_A": 3.12, "Voronoi_volume_A3": 12.5}, "nearest_atom_to_that_site_now_A": 1.41, "Se_to_that_A": 1.41, "over_the_lowest_form_eV": {"r²SCAN": 0.0}}, {"form": "C", "Se": {"height_A": -0.85, "neighbours_A": {"Cu": [2.35, 2.49, 2.56, 2.92, 2.98], "Ti": [2.5, 2.56, 2.74]}, "next_atom_beyond_those_A": 3.06, "Voronoi_volume_A3": 15.8, "from_the_nearest_Cu_site_A": 1.4, "Bader_charge_e": -0.94}, "emptiest_Cu_site_before_it_was_emptied": {"height_A": -1.16, "neighbours_A": {"Cu": [2.4, 2.49, 2.53, 2.53, 2.54, 2.54, 2.54, 2.59, 2.66], "Ti": [2.5]}, "next_atom_beyond_those_A": 3.12, "Voronoi_volume_A3": 12.5}, "nearest_atom_to_that_site_now_A": 1.4, "Se_to_that_A": 1.4, "over_the_lowest_form_eV": {"r²SCAN": 0.01}}, {"form": "D", "Se": {"height_A": -1.0, "neighbours_A": {"Cu": [2.34, 2.45, 2.58, 2.59, 2.7, 2.83, 2.92, 2.92], "Ti": [2.48, 2.81, 2.94]}, "next_atom_beyond_those_A": 3.33, "Voronoi_volume_A3": 14.1, "from_the_nearest_Cu_site_A": 0.35}, "emptiest_Cu_site_before_it_was_emptied": {"height_A": -3.23, "neighbours_A": {"Cu": [2.5, 2.5, 2.5, 2.52, 2.52, 2.52, 2.54, 2.54, 2.54, 2.56, 2.56, 2.56]}, "next_atom_beyond_those_A": 3.57, "Voronoi_volume_A3": 11.4}, "nearest_atom_to_that_site_now_A": 2.41, "Se_to_that_A": 2.62, "over_the_lowest_form_eV": {"r²SCAN": 0.58}}], "lowest_form_over_the_lowest_state_of_Se_here_eV": {"r²SCAN": 0.21, "PBEsol": 0.43, "RPBE": 0.26}, "main_hops": [{"hop": 1, "between_forms": ["D", "B"], "atoms_that_move_A": [["Cu", 2.53], ["Se", 1.35]], "Se_at_the_top": {"height_A": -0.86, "neighbours_A": {"Cu": [2.37, 2.37, 2.62, 2.64, 2.71, 2.71, 2.74], "Ti": [2.49, 2.65, 2.84]}, "next_atom_beyond_those_A": 3.01, "Voronoi_volume_A3": 13.4, "Bader_charge_e": -0.9}, "top_over_its_two_ends_eV": {"r²SCAN": [0.44, 1.01]}, "top_over_the_lowest_form_eV": {"r²SCAN": 1.01}}, {"hop": 2, "between_forms": ["B", "D"], "atoms_that_move_A": [["Cu", 2.71], ["Se", 1.23]], "Se_at_the_top": {"height_A": -0.92, "neighbours_A": {"Cu": [2.37, 2.42, 2.46, 2.52, 2.55, 2.84], "Ti": [2.46, 2.65]}, "next_atom_beyond_those_A": 3.02, "Voronoi_volume_A3": 13.3, "Bader_charge_e": -0.88}, "top_over_its_two_ends_eV": {"r²SCAN": [1.02, 0.45]}, "top_over_the_lowest_form_eV": {"r²SCAN": 1.02}}], "lowest_route_along_[-101]": {"highest_hop": 2, "migration_barrier_eV": {"r²SCAN": 1.02, "PBEsol": 0.95, "RPBE": 0.91}}, "lowest_route_along_[1-21]": {"highest_hop": 2, "migration_barrier_eV": {"r²SCAN": 1.02, "PBEsol": 0.95, "RPBE": 0.91}}}, {"defect": "Se as an interstitial, or on a site beside an interstitial Cu atom", "no_result": "No form of it was relaxed at the interface in an otherwise unchanged host."}], "result": {"in the perfect crystal": {"carried_in_r²SCAN_by": "Se in place of Cu, with one Cu vacancy", "activation_energy_eV": {"r²SCAN": 1.58, "PBEsol": 1.74, "RPBE": 1.39}}, "along [-101]": {"carried_in_r²SCAN_by": "Se in place of Cu, with one Cu vacancy", "activation_energy_eV": {"r²SCAN": 1.23, "PBEsol": 1.38, "RPBE": 1.17}}, "along [1-21]": {"carried_in_r²SCAN_by": "Se in place of Cu, with one Cu vacancy", "activation_energy_eV": {"r²SCAN": 1.23, "PBEsol": 1.38, "RPBE": 1.17}}, "segregation_energy_eV_negative_if_bound": {"r²SCAN": -0.78, "PBEsol": -0.78, "RPBE": -0.78}, "easiest_top_over_the_lowest_state_in_the_perfect_crystal_eV": {"r²SCAN": 0.46, "PBEsol": 0.6, "RPBE": 0.39}, "easiest_direction_less_the_perfect_crystal_eV": {"r²SCAN": -0.35, "PBEsol": -0.36, "RPBE": -0.22}, "agreement": "The methods agree on the sign. In r²SCAN, PBEsol and RPBE the activation energy is lower along the interface. They span 0.14 eV, or 39% of the largest.", "with_the_segregation_energy_counted": {"about": "That difference plus the segregation energy is the change in the activation energy of the flux of Se, while it's dilute and in equilibrium with the perfect crystal. A strongly bound one soon fills its sites, and then gains less.", "easiest_direction_less_the_perfect_crystal_eV": {"r²SCAN": -1.13, "PBEsol": -1.13, "RPBE": -1.0}, "agreement": "The methods agree on the sign. In r²SCAN, PBEsol and RPBE that flux has a lower activation energy along the interface. They span 0.13 eV, or 12% of the largest."}, "log10_rates": {"about": "The common logarithm of (kT/h) exp(−E/kT), per second, with that activation energy as E. The prefactor is assumed, and entropies and correlation are left out, so it may be off by a few powers of ten.", "at_100_C": {"easiest direction": {"r²SCAN": -3.7, "PBEsol": -5.7, "RPBE": -2.9, "spread": 2.8}, "perfect crystal": {"r²SCAN": -8.4, "PBEsol": -10.6, "RPBE": -5.9, "spread": 4.7}}, "at_400_C": {"easiest direction": {"r²SCAN": 3.9, "PBEsol": 2.8, "RPBE": 4.4, "spread": 1.6}, "perfect crystal": {"r²SCAN": 1.3, "PBEsol": 0.1, "RPBE": 2.7, "spread": 2.6}}}}, "structures": {"of": "Se in place of Cu, with one Cu vacancy, at the interface, relaxed in r²SCAN", "cell_A": [[7.5849, 4.3791, 0.0], [-7.5849, 4.3791, 0.0], [0.0, 0.0, 24.2582]], "interface_at_z_A": 12.13, "symbols": "N N N Ti Ti Ti N N N Ti Ti Ti N N N Ti Ti Ti Cu Cu Cu Cu Cu Cu Cu Cu Cu Cu Cu Cu Ti Ti Ti N N N Ti Ti Ti N N N Ti Ti Ti Ti Ti Ti N N N Ti Ti Ti N N N Ti Ti Ti Ti Ti Ti N N N Ti Ti Ti N N N Ti Ti Ti Cu Cu Cu Cu Cu Cu Cu Cu Cu Cu Cu Cu Cu Cu Cu Cu Cu Cu Cu Cu Cu Cu Cu Cu Cu Cu Cu Cu Cu Cu Cu Cu Cu Cu Cu Cu Cu Cu Cu Cu Cu Cu Cu Cu Cu Cu Cu Cu Cu Cu Cu Cu Cu Cu Cu Cu Cu Cu Cu Cu Cu Cu Cu Cu Cu Cu Cu Cu Cu Cu Se", "lowest_form_A": [[-1.7, 2.94, 19.38], [0.83, 1.48, 19.42], [3.36, 0.02, 19.42], [2.54, 1.51, 20.56], [-2.52, 4.37, 20.56], [-0.04, 2.94, 20.56], [-4.22, 7.32, 19.38], [-1.7, 5.86, 19.42], [0.83, 4.4, 19.42], [0.01, 5.89, 20.56], [-5.05, 8.75, 20.56], [-2.57, 7.32, 20.56], [0.83, 7.32, 19.38], [3.36, 5.86, 19.42], [5.89, 4.4, 19.42], [5.06, 5.89, 20.56], [0.01, 8.75, 20.56], [2.49, 7.32, 20.56], [0.97, 2.94, 22.84], [2.03, 0.63, 22.84], [4.56, 0.86, 22.84], [-1.7, 2.94, 22.77], [-1.56, 7.32, 22.84], [-0.5, 5.01, 22.84], [2.03, 5.24, 22.84], [-4.22, 7.32, 22.77], [3.5, 7.32, 22.84], [4.56, 5.01, 22.84], [7.08, 5.24, 22.84], [0.83, 7.32, 22.77], [2.52, 1.48, 13.28], [-2.57, 4.4, 13.18], [0.01, 2.96, 13.18], [-0.84, 1.49, 14.38], [1.68, 0.03, 14.44], [1.68, 2.94, 14.42], [3.37, 0.02, 15.64], [-1.69, 2.94, 15.61], [0.83, 1.48, 15.64], [-0.01, 0.02, 16.92], [-0.02, 2.94, 16.9], [2.52, 1.48, 16.91], [1.67, 2.94, 18.18], [-0.85, 1.48, 18.18], [1.68, 0.02, 18.19], [0.01, 5.89, 13.3], [-5.06, 8.77, 13.28], [-2.54, 7.32, 13.28], [-3.38, 5.85, 14.42], [-0.86, 4.39, 14.38], [-0.86, 7.32, 14.44], [0.83, 4.39, 15.64], [-4.22, 7.32, 15.65], [-1.7, 5.85, 15.63], [-2.53, 4.39, 16.9], [-2.54, 7.32, 16.91], [-0.01, 5.86, 16.92], [-0.86, 7.32, 18.19], [-3.38, 5.85, 18.18], [-0.85, 4.4, 18.18], [5.06, 5.83, 13.18], [0.02, 8.75, 13.3], [2.48, 7.31, 13.3], [1.68, 5.85, 14.44], [4.21, 4.4, 14.43], [4.22, 7.31, 14.38], [5.89, 4.4, 15.64], [0.84, 7.32, 15.67], [3.37, 5.86, 15.64], [2.52, 4.4, 16.91], [2.52, 7.32, 16.92], [5.05, 5.86, 16.9], [4.2, 7.32, 18.18], [1.68, 5.85, 18.19], [4.21, 4.4, 18.18], [2.12, 2.19, 0.66], [3.37, 0.02, 0.66], [0.81, 0.01, 0.66], [-0.42, 2.24, 0.66], [3.38, 1.48, 2.72], [2.09, 3.66, 2.72], [-0.43, 3.67, 2.74], [0.84, 1.48, 2.72], [-0.42, 0.76, 4.8], [-1.69, 2.94, 4.82], [0.83, 2.94, 4.8], [2.11, 0.74, 4.78], [0.87, 0.02, 6.83], [-0.43, 2.22, 6.91], [2.11, 2.22, 6.81], [3.38, 0.01, 6.87], [-0.37, 3.68, 9.02], [0.92, 1.49, 8.86], [3.33, 1.48, 8.89], [2.12, 3.7, 8.89], [1.94, 2.64, 11.06], [2.53, 0.25, 11.06], [0.04, 1.1, 11.04], [-0.41, 6.57, 0.66], [0.83, 4.4, 0.66], [-1.72, 4.39, 0.66], [-2.95, 6.62, 0.66], [0.84, 5.85, 2.72], [-0.43, 8.05, 2.72], [-2.96, 8.06, 2.72], [-1.69, 5.86, 2.72], [-2.95, 5.12, 4.8], [-4.22, 7.32, 4.76], [-1.69, 7.33, 4.78], [-0.44, 5.13, 4.8], [-1.69, 4.39, 6.91], [-2.96, 6.59, 6.81], [-0.43, 6.61, 6.83], [0.83, 4.4, 6.87], [-2.93, 8.02, 8.89], [-1.73, 5.92, 8.86], [0.76, 5.88, 8.91], [-0.36, 8.11, 8.91], [-1.47, 7.93, 11.06], [-0.97, 5.35, 11.05], [-3.25, 6.23, 11.06], [4.65, 6.57, 0.66], [5.89, 4.4, 0.66], [3.33, 4.39, 0.66], [2.11, 6.62, 0.66], [5.9, 5.86, 2.73], [4.63, 8.04, 2.74], [2.1, 8.05, 2.72], [3.36, 5.86, 2.72], [2.09, 5.12, 4.78], [0.84, 7.32, 4.76], [3.37, 7.31, 4.8], [4.64, 5.14, 4.79], [3.37, 4.39, 6.81], [2.09, 6.57, 6.83], [4.64, 6.59, 6.91], [5.9, 4.41, 6.87], [2.13, 7.96, 8.91], [3.34, 5.78, 8.86], [5.88, 5.81, 9.01], [4.6, 8.08, 9.02], [3.43, 6.73, 11.05], [3.82, 4.32, 11.06], [1.45, 5.0, 11.06], [0.84, 7.31, 11.08], [-1.69, 2.93, 11.18]], "top_of_the_easiest_route_A": [[-1.7, 2.94, 19.38], [0.83, 1.48, 19.42], [3.36, 0.02, 19.42], [2.54, 1.51, 20.56], [-2.52, 4.37, 20.56], [-0.04, 2.94, 20.56], [-4.22, 7.32, 19.38], [-1.7, 5.86, 19.42], [0.83, 4.4, 19.42], [0.01, 5.89, 20.56], [-5.05, 8.75, 20.56], [-2.57, 7.32, 20.56], [0.83, 7.32, 19.38], [3.36, 5.86, 19.42], [5.89, 4.4, 19.42], [5.06, 5.89, 20.56], [0.01, 8.75, 20.56], [2.49, 7.32, 20.56], [0.97, 2.94, 22.84], [2.03, 0.63, 22.84], [4.56, 0.86, 22.84], [-1.7, 2.94, 22.77], [-1.56, 7.32, 22.84], [-0.5, 5.01, 22.84], [2.03, 5.24, 22.84], [-4.22, 7.32, 22.77], [3.5, 7.32, 22.84], [4.56, 5.01, 22.84], [7.08, 5.24, 22.84], [0.83, 7.32, 22.77], [2.55, 1.49, 13.31], [-2.5, 4.38, 13.26], [0.03, 2.96, 13.13], [-0.82, 1.49, 14.4], [1.7, 0.03, 14.46], [1.69, 2.94, 14.41], [3.39, 0.02, 15.65], [-1.67, 2.94, 15.63], [0.84, 1.49, 15.64], [0.0, 0.02, 16.91], [0.0, 2.94, 16.91], [2.53, 1.48, 16.92], [1.67, 2.94, 18.18], [-0.84, 1.48, 18.18], [1.68, 0.02, 18.18], [0.01, 5.87, 13.27], [-5.02, 8.78, 13.28], [-2.57, 7.32, 13.26], [-3.36, 5.85, 14.43], [-0.82, 4.39, 14.4], [-0.85, 7.32, 14.42], [0.85, 4.39, 15.63], [-4.21, 7.32, 15.65], [-1.68, 5.86, 15.64], [-2.52, 4.4, 16.91], [-2.53, 7.32, 16.91], [0.0, 5.86, 16.91], [-0.85, 7.32, 18.19], [-3.37, 5.86, 18.19], [-0.85, 4.4, 18.18], [5.07, 5.88, 13.28], [0.04, 8.75, 13.27], [2.5, 7.34, 13.28], [1.69, 5.86, 14.42], [4.23, 4.41, 14.44], [4.22, 7.32, 14.42], [5.91, 4.4, 15.64], [0.84, 7.32, 15.66], [3.38, 5.87, 15.65], [2.53, 4.4, 16.91], [2.53, 7.32, 16.92], [5.06, 5.86, 16.91], [4.2, 7.32, 18.19], [1.68, 5.85, 18.19], [4.21, 4.4, 18.18], [2.08, 2.18, 0.66], [3.32, 0.02, 0.66], [0.77, 0.01, 0.66], [-0.46, 2.23, 0.66], [3.29, 1.47, 2.72], [2.02, 3.65, 2.72], [-0.51, 3.66, 2.72], [0.76, 1.47, 2.72], [-0.54, 0.74, 4.8], [-1.79, 2.92, 4.79], [0.72, 2.92, 4.79], [1.99, 0.74, 4.79], [0.71, 0.02, 6.88], [-0.55, 2.18, 6.9], [1.94, 2.19, 6.85], [3.22, -0.0, 6.85], [-0.62, 3.69, 8.86], [0.71, 2.05, 10.03], [3.04, 1.44, 8.93], [1.94, 3.69, 8.84], [2.03, 0.38, 11.13], [-1.9, 3.0, 11.02], [-0.45, 6.56, 0.66], [0.8, 4.39, 0.66], [-1.76, 4.39, 0.65], [-2.99, 6.61, 0.65], [0.76, 5.85, 2.72], [-0.51, 8.04, 2.73], [-3.04, 8.04, 2.71], [-1.77, 5.85, 2.7], [-3.07, 5.11, 4.76], [-4.34, 7.3, 4.77], [-1.81, 7.3, 4.78], [-0.54, 5.12, 4.77], [-1.84, 4.38, 6.81], [-3.13, 6.55, 6.83], [-0.58, 6.58, 6.83], [0.69, 4.39, 6.83], [-3.15, 7.96, 8.9], [-1.9, 5.82, 8.85], [0.63, 5.85, 8.9], [-0.55, 8.04, 8.86], [-1.72, 7.18, 10.88], [-0.7, 5.0, 11.0], [-3.19, 5.18, 10.97], [-4.66, 7.14, 11.07], [4.61, 6.56, 0.66], [5.85, 4.39, 0.66], [3.29, 4.39, 0.65], [2.07, 6.62, 0.65], [5.82, 5.85, 2.72], [4.55, 8.03, 2.72], [2.02, 8.04, 2.73], [3.29, 5.85, 2.71], [1.99, 5.12, 4.77], [0.72, 7.31, 4.78], [3.26, 7.3, 4.78], [4.52, 5.11, 4.77], [3.23, 4.38, 6.81], [1.96, 6.57, 6.84], [4.5, 6.57, 6.85], [5.75, 4.38, 6.86], [1.94, 7.98, 8.92], [3.19, 5.79, 8.88], [5.72, 5.85, 8.9], [4.45, 8.04, 8.9], [3.31, 7.08, 10.94], [4.15, 4.8, 11.04], [1.68, 4.91, 10.98], [0.75, 7.12, 11.06], [-1.01, 0.81, 11.21]]}, "run_times": ["search for forms and paths on the learned potential PET-MAD, 26 runs (107 to 148 atoms): 2 to 1,559 s each on 8 vCPUs (AMD EPYC, Intel Xeon).", "search for forms and paths on the learned potential PET-MAD, 3 runs (146 to 148 atoms): 2 to 1,890 s each on 16 vCPUs (AMD EPYC, AMD EPYC 9755).", "force constants on the learned potential PET-MAD, from which DFT's optimiser starts, 15 runs (146 to 148 atoms): 41 to 247 s each on 8 vCPUs (AMD EPYC, Intel Xeon).", "r²SCAN relaxations of forms, paths and saddles in the DFT code, 21 runs (146 to 148 atoms): 11 to 169 s each on one H100.", "r²SCAN single point, with a search for lower electronic states, in the DFT code, 13 runs (107 to 147 atoms): 38 to 80 s each on one H100.", "PBEsol stresses of the perfect crystal, for its lattice, in the DFT code (1 atoms): 4 s on 16 vCPUs (AMD EPYC).", "PBEsol single point, with a search for lower electronic states, in the DFT code, 10 runs (107 to 147 atoms): 24 to 53 s each on one H100.", "RPBE stresses of the perfect crystal, for its lattice, in the DFT code (1 atoms): 5 s on 16 vCPUs (AMD EPYC).", "RPBE single point, with a search for lower electronic states, in the DFT code, 10 runs (107 to 147 atoms): 26 to 50 s each on one H100.", "r²SCAN single point, with a search for lower electronic states, in the DFT code (147 atoms): 46 s on one H200.", "PBEsol single point, with a search for lower electronic states, in the DFT code (147 atoms): 26 s on one H200.", "RPBE single point, with a search for lower electronic states, in the DFT code (147 atoms): 28 s on one H200.", "r²SCAN relaxations of forms, paths and saddles in the DFT code, 4 runs (107 to 108 atoms): 268 to 636 s each on 8 vCPUs (AMD EPYC 9755)."]}